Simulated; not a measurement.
{"formula": "MnSO4", "space_group": "Cmcm", "property": "relaxed structure and ground state", "method": {"name": "r²SCAN+D4", "program": "dft", "in_general": "The crystal is relaxed with density functional theory in a plane-wave PAW code, using r²SCAN+D4, with spin. That is r²SCAN, a meta-GGA functional, with the D4 correction for dispersion forces. DFT starts from a learned potential's guess (PET-MAD or PET-OMat) where that lies near the starting structure, and from the starting structure too where the guess goes far. A few collinear magnetic orders are tried wherever a moment survives, and the relaxation keeps the starting symmetry unless such an order lowers it. All this is at 0 K, for perfectly ordered crystals, without zero-point energy, spin–orbit coupling or a Hubbard U. D4 adds an attraction between pairs of atoms, whose strength goes by their elements, their numbers of neighbours and their estimated charges, and a term for triples. For many elements the pairs' strength can change abruptly with the number of neighbours, which put steps of up to 40 meV per atom in the energies of their measured crystals as we scaled the cells. Such steps turned up with Be, Na, Mg, K, Ca, Cr, Mn, Fe, Co, Ni, Rb, Sr, Tc, Ru, Pd, In, Sn, Cs, Ba, Eu, Re, Os, Tl and Pb, though seldom with some of them. Smaller ones, of up to about 7 meV per atom, also turned up with some of the other elements, most often Mo and W."}, "notes": ["The dispersion term of r²SCAN+D4 can change abruptly with an atom's number of neighbours. As we scaled measured crystals' cells, this put steps of up to 36 meV per atom in the energies of some with Mn. We didn't check this crystal or its elements' references for such a step. One could make its cell and energy wrong."], "values": {"volume_Å3_per_atom": 11.88, "density_g_per_cm3": 3.52, "formation_energy_eV_per_atom": -1.774, "band_gap_eV": 3.67, "least_direct_gap_eV": 3.72, "magnetic_order": "antiferromagnetic", "net_spin_moment_μB_per_formula_unit": 0.0, "largest_atomic_spin_moment_μB": 4.19}, "structure": {"cell": {"a": 5.284, "b": 8.012, "c": 6.731}, "sites": [["Mn", "4a", 0, 0, 0], ["S", "4c", 0, 0.3548, 0.25], ["O", "8f", 0, 0.2549, 0.0685], ["O", "8g", 0.2302, 0.4643, 0.25]], "relaxed_in": "r²SCAN+D4", "starting_structure": "a measured one from the Crystallography Open Database", "before_relaxation": {"space_group": "Cmcm", "cell": {"a": 5.267, "b": 8.046, "c": 6.848}, "sites": [["Mn", "4a", 0, 0, 0], ["S", "4c", 0, 0.35, 0.25], ["O", "8f", 0, 0.25, 0.058], ["O", "8g", 0.25, 0.469, 0.25]]}}, "measured": ["Measured at an unlisted temperature: a = 5.267 Å, b = 8.046 Å and c = 6.848 Å (Neues Jahrbuch für Mineralogie. Monatshefte, page 210, 1958; COD 1538523). The relaxed volume is 1.8% smaller. In the measured cell, the relaxed fractional coordinates put every atom within 0.12 Å of its measured place. One S atom's 4 nearest O in the measured crystal lie at a mean of 1.58 Å, and in the relaxed one the same atoms lie at a mean of 1.48 Å. Either the calculation or the measurement may be at fault, since published coordinates are often much less sure than the cell."], "notes_on_the_results": {"notes": ["Relaxed MnSO₄: space group Cmcm, 12 atoms in the primitive cell, 11.88 Å³ per atom, 3.52 g/cm³", "Neighbours: Mn has 6 O (2 at 2.09 and 4 at 2.22 Å) [MnO₆ octahedron, angles 80 to 100°]. S has 4 O (2 at 1.46 and 2 at 1.50 Å). O1 has 1 S at 1.46 Å and 1 Mn at 2.09 Å (S–O–Mn 136°). O2 has 1 S at 1.50 Å and 2 Mn at 2.22 Å. The shortest Mn–Mn distance is 3.37 Å.", "Formation energy: −1.774 eV per atom, from antiferromagnetic δ-Mn (space group Im-3m, not its usual form), orthorhombic S₈ (space group Fddd) and O₂ molecules.", "Magnetism: antiferromagnetic, with no net moment. Spins are opposed in all of the Mn–Mn pairs at 3.37 Å and in none at 4.80 Å. The spins form alternating (001) layers, 3.4 Å apart. The moments within atomic spheres, whose radii are about 0.4 of each atom's shortest bond and so grow with it, are Mn ±4.19 μB.", "This is the lowest state found from nine collinear starts. On the structure relaxed from parallel spins, rougher runs with fewer k-points give the states these energies in meV per Mn, by the share of Mn–Mn pairs that are opposed: this order (all at 3.38 Å and none at 4.79 Å), −9.9; all at 3.38 Å and half at 4.79 Å, −8.5; half at 3.38 Å and half at 4.79 Å, −7.5; none at 3.38 Å and all at 4.79 Å, −7.1; parallel, 0. With each relaxed and with the full k-points, this state lies 10.1 meV per Mn below parallel spins. In the rougher runs, another order has nearly this one's energy, and a gap in r²SCAN+D4 that is about 0.5 eV narrower. The list leaves out further states, from −6.4 up.", "Band gap (r²SCAN+D4): 3.67 eV, indirect, from the zone-boundary point k = (0.5, 0.5, 0.5) to the zone-boundary point k = (0, 1, 0.5). The least direct gap is 3.72 eV, at the zone-boundary point k = (0, 1, 0.5). Here k is in the reciprocal axes of the conventional cell."]}, "run_times": {"this_calculation": ["r²SCAN+D4 single point, 13 runs (spin-polarised): from 5 s (12 atoms, 48 k-points, light settings) to 15 s (12 atoms, 288 k-points) on 4 vCPUs (AMD EPYC), summing to 1.9 min.", "r²SCAN+D4 single point (12 atoms, 288 k-points, spin-polarised): 15 s on 16 vCPUs (Intel Xeon).", "r²SCAN+D4 relaxation (12 atoms, 60 k-points, spin-polarised, 7 steps): 15 s on 4 vCPUs (AMD EPYC).", "r²SCAN+D4 relaxation (12 atoms, 288 k-points, spin-polarised, 5 steps): 18 s on 16 vCPUs (Intel Xeon).", "r²SCAN+D4 single point with band energies, 3 runs (12 atoms, 288 k-points, spin-polarised): from 8 s (bands at 46 k-points) to 19 s (bands at 23 k-points) on 16 vCPUs, summing to 36 s.", "Together these used 27 vCPU-minutes."]}}